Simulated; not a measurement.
{"formula": "YSc2IO8", "space_group": "Cmmm", "property": "spin–orbit splittings at the band edges", "method": {"name": "r²SCAN with spin–orbit coupling", "program": "dft", "known_error": "In our tests on 11 semiconductors with no atom heavier than tellurium, r²SCAN's split-off energies were typically 5% under the measured ones (in Carrier and Wei, arXiv:cond-mat/0403409), while its gaps are usually too narrow, and its spin splittings have had only one test against measurement (Sakano et al., arXiv:1205.3005)."}, "notes": ["The bands, and so the gap, were made self-consistent with spin–orbit coupling, with no atom moved.", "The crystal has an inversion, which with time reversal keeps every level twofold, so no band's spins are split.", "Coordinates of k are in the reciprocal axes of the conventional cell.", "The remaining notes are on the crystal's structure and ground state.", "The gap in r²SCAN is typically 20 to 30% too narrow, by our tests."], "structure": {"cell": {"a": 6.773, "b": 6.788, "c": 6.555}, "sites": [["Y", "2a", 0, 0, 0], ["Sc", "4l", 0, 0.5, 0.2424], ["I", "2d", 0, 0, 0.5], ["O", "4i", 0, 0.3177, 0], ["O", "4j", 0, 0.2773, 0.5], ["O", "8o", 0.1895, 0, 0.2899]], "relaxed_in": "r²SCAN", "starting_structure": "a calculated one from the Alexandria database"}, "values": {"r²SCAN_gap_without_the_coupling_eV": 2.21, "r²SCAN_gap_with_the_coupling_eV": 2.22, "valence_top_at": "near k = (0.63, 0, 0.5)", "conduction_bottom_at": "zone-boundary point k = (0, 1, 0)", "valence_spin_splitting_meV": 0, "valence_spin_splitting_coefficient_α_eV_Å": 0, "conduction_spin_splitting_meV": 0, "conduction_spin_splitting_coefficient_α_eV_Å": 0}, "ground_state": {"method": "r²SCAN", "program": "dft", "energy_above_hull_meV_per_atom": 34, "magnetic_order": "none"}, "notes_on_the_results": {"notes": ["Without the coupling, neither edge is a threefold level that lies clear of the other bands, so no split-off energy is given."]}, "run_times": {"this_property": ["r²SCAN+SOC single point with band energies (12 atoms, 72 k-points, with a search for the band edges over many further k-points): 18 s on 16 vCPUs (Intel Xeon)."]}}